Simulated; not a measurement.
{"formula": "BaTe2", "space_group": "I4/mcm", "property": "point defect", "of": {"defect": "Br on Te's site"}, "method": {"name": "r²SCAN+rVV10 supercell at one k-point, searched from several starting structures in PBEsol, corrected for its size, and set against HSE06's band edges", "program": "VASP 6.6.1, with our DFT code for the band edges and the permittivity, and pydefect 0.10.1 for the correction", "known_error": "Twenty donors' levels were 0.15 eV from measured ones on average, but the seven deeper than 0.1 eV were 0.4 off and the worst 1.4; formation energies were 0.5 eV off for Schottky and Frenkel pairs, nearly all in halides, and a like calculation of neutral oxygen vacancies was 0.8 eV off."}, "notes": ["Charges from +1 to −1 were calculated, in a supercell of 48 atoms whose images lie 13.5 Å apart. There, at one mean-value k-point, away from Γ, VASP relaxed ten defect structures with PBEsol, and then, with r²SCAN+rVV10, the best at each charge that the defect held. A relaxation stops, often at its first step in the second functional, once it is predicted to gain under 4 meV more in the first or 8 meV in the second, and that gain is counted. One that runs out of steps may have up to 50 meV left. The size correction (after Kumagai and Oba) uses a static permittivity of 9.6 to 11.8 by axis.", "Br₂ is taken as no richer than at 1000 K and 1 bar, and all else is at 0 K.", "The remaining notes are on the crystal's structure and ground state.", "Without spin–orbit coupling, a narrow gap in r²SCAN+rVV10 of a compound of Sb, Te, Hg or Tl can be too wide as well as too narrow."], "caution": "Some of these results are doubtful; see the notes after them.", "values": {"host_band_gap_eV": 1.12, "stable_charges": [1, 0, -1], "transition_levels": [{"charges": "+1/0", "above_valence_band_eV": 0.01, "below_conduction_band_eV": 1.11}, {"charges": "0/-1", "above_valence_band_eV": 0.27, "below_conduction_band_eV": 0.85}], "formation_energy_with_fermi_level_at_valence_band_top_eV": {"+1": 1.24, "0": 1.25, "-1": 1.52}, "formation_energy_with_fermi_level_in_mid_gap_eV": 0.96, "growth_for_these_energies": {"favours_the_defect": "most", "chemical_potentials_from_elements_at_0_K_eV": {"Br": -1.76, "Te": -0.07}, "in_equilibrium_with": ["solid BaBr₂ from the Materials Project"]}, "unpaired_electrons": {"+1": 0, "0": 1, "-1": 0}, "capture_of_a_carrier": {"charge_before": 0, "captures": "electron", "zero_phonon_line_eV": 0.85, "relaxation_energy_eV": 0.37, "mean_phonon_energy_meV": 12, "huang_rhys_factor": 29.8, "classical_barrier_to_nonradiative_capture_eV": 0.16, "emission_peak_if_radiative_eV": 0.48, "emission_width_at_300_K_eV": 0.33}}, "structure": {"cell": {"a": 7.204, "c": 8.925}, "sites": [["Ba", "4a", 0, 0, 0.25], ["Te", "8h", 0.1368, 0.6368, 0]], "relaxed_in": "r²SCAN+rVV10", "starting_structure": "a calculated one from the Materials Project"}, "ground_state": {"method": "r²SCAN+rVV10", "program": "our DFT code", "energy_above_hull_meV_per_atom": 0, "magnetic_order": "none"}, "notes_on_the_results": {"notes": ["Aligned by the mean electrostatic potential, HSE06's valence-band top lies 0.22 eV below r²SCAN+rVV10's, and its conduction-band bottom 0.23 eV above r²SCAN+rVV10's, whose gap is 0.67 eV with the supercell's settings. These values leave out spin–orbit coupling, which narrows the ground state's gap by 0.05 eV. Unless it is said below, a deep level stays put while those edges move, so its depth changes by that edge's shift.", "At a charge of +1, it has 3 Te at 3.28 to 3.95 Å and 4 Ba at 3.50 Å, where Te had 3 Te at 2.79 to 3.95 Å and 4 Ba at 3.58 Å. At a charge of 0, with one unpaired electron and 60% of the atoms' spin on one Te, it has 4 Te at 3.31 to 3.98 Å and 4 Ba at 3.43 Å, where Te had 4 Te at 2.79 to 3.95 Å and 4 Ba at 3.58 Å, and lies 0.3 Å off the site. At a charge of −1, it has 4 Ba at 3.33 to 3.36 Å and 5 Te at 3.50 to 3.97 Å, where Te had 3 Te at 2.79 to 3.95 Å, and lies 0.6 Å off the site.", "At a charge of 0 the defect can capture an electron from the conduction-band bottom, which frees 0.85 eV. The atoms then move, by 8.3 amu^½ Å in mass-weighted distance, and give 0.37 eV to phonons, so the emission peaks at 0.48 eV. Of that relaxation, 0.08 eV is the correction for the cell's size, mostly for the ions' polarisation beyond it. The motion and its forces are only those within the cell. By the forces that set off that motion, the phonons' mean energy is 12 meV, and so the Huang–Rhys factor is 30. That makes the band 0.16 eV wide at half its height in the cold, and 0.33 eV at 300 K. The two states' parabolas cross 0.16 eV up, which is the classical barrier to capture without light. Any error in HSE06's gap passes into these energies. Stiff modes rule the phonons' mean energy, so the Huang–Rhys factor is a lower bound. In our tests in GaN, this method's emission peaks were 0.15 to 0.9 eV too low.", "The level (+1/0) lies inside r²SCAN's own valence band, and would leave the gap if it moved with that edge to HSE06's. The level (+1/0) lies so near the valence-band top that the charge +1 may not be stable. Only the nearest neighbours are listed, so longer bonds may be left out.", "The remaining notes are on the crystal's structure and ground state.", "Learned potentials relaxed some other structures of this formula and put them higher, and DFT didn't calculate them, so one may still be lower."]}, "run_times": {"this_property": ["Our DFT code, r²SCAN single point, 2 runs (6 atoms): 7 s (75 k-points) and 7 s (192 k-points) on 4 vCPUs (AMD EPYC).", "Our DFT code, r²SCAN single point with band energies, 3 runs (6 atoms, 5×5×5 k-mesh): from 7 s (bands at 11 k-points) to 12 s (bands at 59 k-points) on 4 vCPUs (AMD EPYC), summing to 27 s.", "Our DFT code, HSE06 single point with band energies (6 atoms, 75 k-points, bands at 5 k-points): 80 s on 16 vCPUs (AMD EPYC).", "Our DFT code, r²SCAN DFPT Γ-point phonons, permittivity and Born charges with their ground state (6 atoms, 75 k-points, 7×7×7 k-mesh for the density and further k-points of its own for the field's response): 44 s on 16 vCPUs (AMD EPYC).", "pydefect, finite-size charge corrections, 11 runs: 2 to 3 s each on 4 vCPUs (AMD EPYC), summing to 26 s.", "Its runs, timed or not, include those on the perfect crystal, and any on an element, but not those behind its hull of competing phases."]}}